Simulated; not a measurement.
{"property": "core-level binding energies and their shifts (XPS)", "surface": "bare CoSi₂(111), ending in a Si–Co–Si trilayer", "species": "MoCl5 (molybdenum pentachloride), after a reaction on the surface. It is split into Cl3Mo (bonded to the surface's Co and Si), Cl (bonded to the surface's Co and Si) and Cl (bonded to the surface's Si). Within the adsorbate 2 Mo–Cl bonds opened.", "structure_from": "r²SCAN+rVV10 in our DFT code relaxed it, after a search with a learned potential. That search was for the whole adsorbate and met this product on the way, so other products may lie lower, and the barrier to it wasn't calculated. In that functional it lies at -5.16 eV from the clean slab and the free adsorbate.", "series": ["Core levels of the products of the adsorption of compounds of Mo on bare CoSi₂(111), ending in a Si–Co–Si trilayer, changing the ligands", "Core levels of the products of the adsorption of the compounds MCl5 on bare CoSi₂(111), ending in a Si–Co–Si trilayer, changing the central atom M", "Core levels of the products of the adsorption of MoCl5 on bare silicides and aluminides, changing the compound"], "slab": "The slab was cut from the bulk crystal, with 3 Si–Co–Si trilayers. The lowest is held at the bulk's places. Here its cell has 54 Si, 27 Co, Mo and 5 Cl in all, on 1.10 nm², which makes 0.91 of the added species per nm².", "definition": "A binding energy is the energy that takes one electron out of that atom's core shell, with the other electrons relaxed and the nuclei held, as in the main line of an X-ray photoelectron spectrum (XPS). It counts from the Fermi level. For a shift from a gas, the clean face's work function is added. A shift is this line less the other, so that a positive one is a higher binding energy. Its initial-state part is the change in the depth of the shell's Kohn–Sham level without a hole, and its final-state part is the rest, which is negative where the hole is better screened. Satellites, multiplets and vibrations are left out.", "method": "Plane-wave PAW DFT in VASP 6.6.1, in r²SCAN, RPBE and PBEsol, all on that one structure, with a cutoff of 450 eV, real-space projectors, Gaussian smearing of 0.15 eV, a shifted 3×3 mesh, and the Coulomb kernel cut off across the vacuum. The PAW files are Si_GW, Co, Mo_sv and Cl_GW. Each energy is the difference of two self-consistent total energies, with and without the hole (ΔSCF). The hole is spherical and has no spin, and the rest of the core is frozen. The runs have no spin. The electron goes to the Fermi level. Our own classical correction, for a charge and its mirror image with the calculated dipole, takes out the repulsion of the hole's periodic images. Charges are Bader's, from critic2, and count the hole's own. They're only a rough guide to a shift, since a hole makes its atom's basin swell, and the border between two atoms of one element moves easily. So a species' gain of Bader electrons overstates what the hole draws from the slab, most of all where its atom is bonded to the surface. A bond here is a distance within about 0.4 Å of the sum of two covalent radii.", "scale": "The calculation gives only differences, so each functional is made to match one measured line of each element, which no shift depends on: Mo 3d5/2 at 227.9 eV from the Fermi level in molybdenum (as given by the X-Ray Data Booklet); Cl 2p3/2 at 207.39 eV in HCl gas (as given by Beach, 1985); Co 2p3/2 at 778.06 eV from the Fermi level in CoTe₂ (as given by Shelke et al., 2025); Si 2p3/2 at 107.1 eV in SiH4 gas (our estimate from the 107.3 eV that Ozaki et al., 2016 give for Si 2p, which we take for the doublet's centre).", "known_errors": "Our lab check was on faces of metals, clean and with atoms or small molecules. r²SCAN missed 19 measured shifts of the substrate's own top atoms by 0.07 eV on average, or 20% of their mean size (RPBE by 0.06 eV and PBEsol by 0.06 eV), and by 0.1 at most, and had the right sign in 15 of the 15 of 0.2 eV or more. It missed 34 binding energies by 0.20 eV on average, or 0.05% (RPBE by 0.26 eV and PBEsol by 0.27 eV), and by 0.7 at most. In a change of those from one species or surface to another it missed by 0.29 eV, or 23% of the changes' mean size. That met our own marks. It had no case like this one, with such a species on this sort of substrate, so these values' errors may be larger. A transition metal's own line in a compound is less sure: r²SCAN missed 6 measured shifts of Ti, Cr, Fe and Co between gases by 0.45 eV on average, or 18% (HSE06 by 0.30 eV). The scale of Mo and Co is set in a metallic crystal, and carries over to other materials less well. On such scales r²SCAN's binding energies of gases were off from measurements by -0.1 to +0.1 eV for Sn, -1.2 to -0.3 eV for Ti, -1.1 to -0.3 eV for Cr, +0.3 to +0.4 eV for Fe and +0.2 to +0.9 eV for Co (at most 0.3%), and no other element was tested. A distance between such a line and another element's has that error too, and shifts between like compounds should be surer. On the molecules by which we chose the PAW files, r²SCAN's shifts differed on average from those of all-electron PySCF, whose whole core relaxes, by 0.17 eV for Mo (3%; 4 molecules; 0.04 eV in the final-state part alone), 0.09 eV for Cl (3%; 7 molecules; 0.03 eV in the final-state part alone), 0.04 eV for Co (5%; 2 molecules; 0.17 eV in the final-state part alone) and 0.18 eV for Si (7%; 6 molecules; 0.11 eV in the final-state part alone). In tests on Al, Cu or Ru, a line moved by 0.02 eV on average and 0.07 at most with the holes twice as far apart, at the same coverage (6 holes, in PBEsol); by 0.01 eV on average and 0.02 at most with a finer k-mesh (6 holes, in PBEsol); by 0.04 eV on average and 0.14 at most with a cutoff of 600 eV and exact projectors (6 holes, in r²SCAN). At the top of a tall species the holes' distance moved one by 0.11 eV. No thicker slab of a metal was tested. No shift of a surface species from a free molecule was checked against measurements, and such a one also has the error of the face's vacuum level. The lines are for this coverage, and include the field of the species in the other cells. In three PBEsol tests outside metals, a quarter of the coverage moved a line by 0.14 to 0.37 eV, or 14 to 27% of the species' change to the vacuum level. A line also depends on its structure: bonds 0.02 Å shorter moved one molecule's Hf 4f by 0.22 eV.", "not_calculated": "The lines of 3 further sorts of atom in or beside the species.", "substrate": {"about": "Its own lines are of a hole in a supercell of 81 atoms of the bulk crystal, at the slab's calculated lattice. The scales' crystals have lattices of their own, so even a pure metal's line can differ a little from the one that sets its scale.", "binding_energy_eV": {"Co 2p3/2": {"r²SCAN": 778.54, "RPBE": 778.61, "PBEsol": 778.59}, "Si 2p3/2": {"r²SCAN": 99.39, "RPBE": 99.5, "PBEsol": 99.58}}, "clean_face's_work_function_eV": {"r²SCAN": 5.29, "RPBE": 5.06, "PBEsol": 5.2}, "work_function_with_the_species_in_r²SCAN_eV": 5.28}, "lines": [{"line": "Mo 3d5/2", "atom": "Mo1", "which_is": "Mo in Cl3Mo, bonded to 3 Cl, and to 4 Si and 3 Co of the surface", "atoms_like_it_with_itself": 1, "bond_lengths_ang": {"Cl": [2.6, 2.64, 2.7], "surface Si": [2.4, 2.41, 2.46, 2.48], "surface Co": [2.57, 2.6, 2.6]}, "height_over_the_clean_face's_outermost_heavy_atom_ang": 0.9, "binding_energy_eV": {"r²SCAN": 227.53, "RPBE": 227.5, "PBEsol": 227.49}, "shifts": [{"from": "free Mo(CO)6's Mo bonded to 6 C", "eV": {"r²SCAN": -2.02, "RPBE": -2.16, "PBEsol": -2.1}, "initial-state_part_in_r²SCAN_eV": 1.09, "final-state_part_in_r²SCAN_eV": -3.11}], "in_r²SCAN": {"bader_charge_without_and_with_the_hole_e": [0.61, 0.06], "species'_gain_of_bader_electrons_with_the_hole": 1.48, "correction_for_the_hole's_images_already_included_eV": 0.0}}, {"line": "Cl 2p3/2", "atom": "Cl2", "which_is": "Cl, bonded to Si and Co of the surface", "atoms_like_it_with_itself": 1, "bond_lengths_ang": {"surface Si": [2.11], "surface Co": [2.5]}, "height_over_the_clean_face's_outermost_heavy_atom_ang": 1.7, "binding_energy_eV": {"r²SCAN": 198.77, "RPBE": 198.78, "PBEsol": 198.83}, "shifts": [{"from": "free HCl's Cl bonded to H", "eV": {"r²SCAN": -3.32, "RPBE": -3.55, "PBEsol": -3.36}, "initial-state_part_in_r²SCAN_eV": 0.88, "final-state_part_in_r²SCAN_eV": -4.2}], "in_r²SCAN": {"bader_charge_without_and_with_the_hole_e": [-0.67, -0.08], "species'_gain_of_bader_electrons_with_the_hole": 0.52, "correction_for_the_hole's_images_already_included_eV": -0.01}}, {"line": "Cl 2p3/2", "atom": "Cl3", "which_is": "Cl, bonded to Si of the surface", "atoms_like_it_with_itself": 1, "bond_lengths_ang": {"surface Si": [2.08]}, "height_over_the_clean_face's_outermost_heavy_atom_ang": 1.9, "binding_energy_eV": {"r²SCAN": 198.3, "RPBE": 198.33, "PBEsol": 198.37}, "shifts": [{"from": "free HCl's Cl bonded to H", "eV": {"r²SCAN": -3.8, "RPBE": -4.0, "PBEsol": -3.82}, "initial-state_part_in_r²SCAN_eV": 0.06, "final-state_part_in_r²SCAN_eV": -3.86}], "in_r²SCAN": {"bader_charge_without_and_with_the_hole_e": [-0.73, -0.06], "species'_gain_of_bader_electrons_with_the_hole": 0.46, "correction_for_the_hole's_images_already_included_eV": -0.01}}, {"line": "Cl 2p3/2", "atom": "Cl4", "which_is": "Cl in Cl3Mo, bonded to Mo, and to Si of the surface", "atoms_like_it_with_itself": 3, "bond_lengths_ang": {"Mo": [2.7], "surface Si": [2.19]}, "height_over_the_clean_face's_outermost_heavy_atom_ang": 2.3, "binding_energy_eV": {"r²SCAN": 198.54, "RPBE": 198.56, "PBEsol": 198.61}, "shifts": [{"from": "free HCl's Cl bonded to H", "eV": {"r²SCAN": -3.56, "RPBE": -3.78, "PBEsol": -3.58}, "initial-state_part_in_r²SCAN_eV": 0.54, "final-state_part_in_r²SCAN_eV": -4.1}], "in_r²SCAN": {"bader_charge_without_and_with_the_hole_e": [-0.68, -0.07], "species'_gain_of_bader_electrons_with_the_hole": 0.6, "range_of_the_like_atoms'_initial-state_shifts_from_this_one_eV": [-0.09, 0.01], "correction_for_the_hole's_images_already_included_eV": -0.02}}, {"line": "Co 2p3/2", "atom": "Co5", "which_is": "surface Co bonded to 7 Si, and to Cl and Mo of the species", "atoms_like_it_with_itself": 1, "bond_lengths_ang": {"Si": "2.33 to 2.47", "species Cl": [2.5], "species Mo": [2.6]}, "height_over_the_clean_face's_outermost_heavy_atom_ang": -0.4, "binding_energy_eV": {"r²SCAN": 778.4, "RPBE": 778.44, "PBEsol": 778.45}, "shifts": [{"from": "the substrate's own line", "eV": {"r²SCAN": -0.14, "RPBE": -0.17, "PBEsol": -0.15}, "initial-state_part_in_r²SCAN_eV": 0.12, "final-state_part_in_r²SCAN_eV": -0.26}], "in_r²SCAN": {"bader_charge_without_and_with_the_hole_e": [-0.61, -0.41], "correction_for_the_hole's_images_already_included_eV": 0.0}}, {"line": "Si 2p3/2", "atom": "Si6", "which_is": "surface Si bonded to 3 Co and Si, and to Cl and Mo of the species", "atoms_like_it_with_itself": 1, "bond_lengths_ang": {"Co": [2.22, 2.31, 2.4], "Si": [2.59], "species Cl": [2.19], "species Mo": [2.48]}, "height_over_the_clean_face's_outermost_heavy_atom_ang": 0.1, "binding_energy_eV": {"r²SCAN": 99.75, "RPBE": 99.8, "PBEsol": 99.88}, "shifts": [{"from": "the substrate's own line", "eV": {"r²SCAN": 0.36, "RPBE": 0.3, "PBEsol": 0.31}, "initial-state_part_in_r²SCAN_eV": 0.33, "final-state_part_in_r²SCAN_eV": 0.03}], "in_r²SCAN": {"bader_charge_without_and_with_the_hole_e": [0.79, -0.03], "correction_for_the_hole's_images_already_included_eV": 0.0}}, {"line": "Si 2p3/2", "atom": "Si7", "which_is": "surface Si bonded to 3 Co and 2 Si, and to Cl and Mo of the species", "atoms_like_it_with_itself": 1, "bond_lengths_ang": {"Co": [2.19, 2.36, 2.39], "Si": [2.57, 2.58], "species Cl": [2.2], "species Mo": [2.41]}, "height_over_the_clean_face's_outermost_heavy_atom_ang": 0.1, "binding_energy_eV": {"r²SCAN": 99.69, "RPBE": 99.74, "PBEsol": 99.83}, "shifts": [{"from": "the substrate's own line", "eV": {"r²SCAN": 0.3, "RPBE": 0.25, "PBEsol": 0.25}, "initial-state_part_in_r²SCAN_eV": 0.23, "final-state_part_in_r²SCAN_eV": 0.07}], "in_r²SCAN": {"bader_charge_without_and_with_the_hole_e": [0.82, -0.04], "correction_for_the_hole's_images_already_included_eV": 0.0}}, {"line": "Si 2p3/2", "atom": "Si8", "which_is": "surface Si bonded to 3 Co, and to Cl and Mo of the species", "atoms_like_it_with_itself": 1, "bond_lengths_ang": {"Co": [2.19, 2.35, 2.42], "species Cl": [2.25], "species Mo": [2.46]}, "height_over_the_clean_face's_outermost_heavy_atom_ang": 0.3, "binding_energy_eV": {"r²SCAN": 99.51, "RPBE": 99.57, "PBEsol": 99.67}, "shifts": [{"from": "the substrate's own line", "eV": {"r²SCAN": 0.12, "RPBE": 0.08, "PBEsol": 0.09}, "initial-state_part_in_r²SCAN_eV": 0.18, "final-state_part_in_r²SCAN_eV": -0.06}], "in_r²SCAN": {"bader_charge_without_and_with_the_hole_e": [0.74, -0.03], "correction_for_the_hole's_images_already_included_eV": 0.0}}], "agreement_of_the_functionals": {"shifts_whose_sign_they_agree_on": 7, "shifts_whose_sign_they_disagree_on": 0, "other_shifts_within_0.1_eV_of_zero_in_one_or_more": 1, "their_mean_span": "0.12 eV, or 7% of the shifts' mean size"}, "clean_face's_top_atoms'_binding_energies_in_r²SCAN_eV": ["Si bonded to 3 Co and 3 Si, 0.0 Å deep: 98.54", "Co bonded to 7 Si, 0.7 Å deep: 778.24", "Si bonded to 4 Co and 3 Si, 1.4 Å deep: 99.23", "Si bonded to 4 Co, 2.9 Å deep: 99.33"], "structure": {"about": "In Å, with z along the outward normal. The atoms with lines are numbered, and the rest of the species and the slab's nearest atoms follow.", "cell_ang": [[11.259, 0.0, 0.0], [-5.629, 9.75, 0.0], [0.0, 0.0, 21.0]], "atoms": ["Mo1 0.00 0.00 0.00", "Cl2 3.11 -1.79 0.84", "Cl3 -5.54 1.01 1.08", "Cl4 1.87 1.31 1.44", "Co5 1.94 -1.16 -1.28", "Si6 2.05 1.18 -0.74", "Si7 -1.95 1.16 -0.80", "Si8 -0.01 -2.40 -0.56", "Cl -0.17 -2.01 1.65", "Cl -1.87 1.23 1.40", "Si -5.53 1.03 -1.01", "Si 3.95 -2.31 -1.02", "Co -3.66 2.12 -1.77", "Co 0.10 -4.38 -1.49", "Co 3.81 2.11 -1.71", "Co 0.08 2.09 -1.55", "Si 3.80 -0.11 -2.21", "Si 0.15 -0.11 -2.39", "Co -1.77 -1.13 -1.48", "Si 1.98 -3.29 -2.29", "Si 2.00 -1.16 -3.75", "Si -3.62 -0.10 -2.31", "Si -1.73 3.19 -2.38", "Si 1.92 3.22 -2.34", "Si -1.78 -3.29 -2.32", "Si 1.99 -5.48 -1.00", "Co 5.74 -1.17 -1.74", "Si -1.77 -5.48 -0.93"]}, "run_times": ["the ground state of a slab in VASP, in PBEsol and then RPBE and then r²SCAN (87 atoms): 1,279 s on 16 vCPUs (AMD EPYC).", "a core hole of a slab in VASP, in PBEsol and then RPBE and then r²SCAN, 8 runs (87 atoms): 931 to 3,546 s each on 16 vCPUs (AMD EPYC, Intel Xeon)."]}